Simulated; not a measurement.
{"formula": "Cu2C2N3H2Cl2", "space_group": "Imma", "property": "band gap", "method": {"name": "HSE06, without phonons or spin–orbit coupling", "program": "dft", "known_error": "In our tests on 44 magnetic insulators of 3d metals, HSE06 missed the measured gap, mostly an edge of absorption, by 0.7 eV on average, and was usually too wide."}, "notes": ["Coordinates of k are in the reciprocal axes of the conventional cell.", "The remaining notes are on the crystal's structure and ground state.", "r²SCAN binds monovalent Cu in halides too weakly against divalent Cu and the metal, by 0.3 to 0.5 eV for each Cu atom in our tests against measurement. So it makes the real CuCl, CuBr and CuI unstable, and halides with less Cu too stable.", "Without a U, r²SCAN can turn an insulating salt or complex with moments into a metal.", "r²SCAN can give a metal moments that are too large, or that the real one lacks, and can choose the wrong order."], "caution": "The crystal's structure or ground state is in some doubt; see the notes after the results.", "values": {"band_gap_eV": 1.4, "gap_type": "direct", "valence_top_at": "zone-boundary point k = (0, 0, 1)", "conduction_bottom_at": "zone-boundary point k = (0, 0, 1)", "least_direct_gap_eV": 1.4, "sizes_of_the_largest_moments_within_atomic_spheres_μB": {"Cu": 0.7}}, "structure": {"cell": {"a": 6.732, "b": 7.097, "c": 12.119}, "sites": [["Cu", "4c", 0.25, 0.25, 0.25], ["Cu", "4e", 0, 0.25, 0.7174], ["C", "8i", 0.1574, 0.25, 0.4898], ["N", "4e", 0, 0.25, 0.5586], ["N", "8i", 0.1011, 0.25, 0.3854], ["H", "8i", 0.19, 0.25, 0.9839], ["Cl", "8h", 0, 0.0035, 0.1738]], "relaxed_in": "r²SCAN", "starting_structure": "a measured one from the Crystallography Open Database"}, "ground_state": {"method": "r²SCAN", "program": "dft", "energy_above_hull_meV_per_atom": 150, "band_gap_eV": 0.0, "magnetic_order": "ferromagnetic", "kind_of_order_is_decided_in_this_method": false}, "notes_on_the_results": {"notes": ["Both edges belong to the minority spin.", "The structure was relaxed as a metal's, since r²SCAN leaves it no gap.", "The remaining notes are on the crystal's structure and ground state.", "The magnetic order is undecided, since the lowest states are too close to rank with confidence."]}, "run_times": {"this_property": ["HSE06 single point with band energies, 2 runs (22 atoms, 4×4×4 k-mesh, spin-polarised): 80 s (bands at 4 k-points) and 87 s (bands at 1 k-point) on 16 vCPUs (AMD EPYC)."]}}